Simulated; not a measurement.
{"formula": "C10H7ClN4O7", "space_group": "P-1", "property": "spin–orbit splittings at the band edges", "method": {"name": "r²SCAN with spin–orbit coupling", "program": "dft", "known_error": "In our tests on 11 semiconductors with no atom heavier than tellurium, r²SCAN's split-off energies were typically 5% under the measured ones (in Carrier and Wei, arXiv:cond-mat/0403409), while its gaps are usually too narrow, and its spin splittings have had only one test against measurement (Sakano et al., arXiv:1205.3005)."}, "notes": ["The bands, and so the gap, were made self-consistent with spin–orbit coupling, with no atom moved.", "The crystal has an inversion, which with time reversal keeps every level twofold, so no band's spins are split.", "Coordinates of k are in the reciprocal axes of the conventional cell.", "The remaining notes are on the crystal's structure and ground state.", "In a crystal of molecules, the gap in r²SCAN+rVV10 was typically 35 to 45% narrower than by G₀W₀ in our tests."], "caution": "The crystal's structure or ground state is in some doubt; see the notes after the results.", "structure": {"cell": {"a": 7.127, "b": 9.334, "c": 9.227, "alpha": 83.56, "beta": 86.75, "gamma": 90.1}, "sites": [["C", "2i", 0.0041, 0.2179, 0.3701], ["C", "2i", 0.0106, 0.0025, 0.7487], ["C", "2i", 0.0812, 0.0847, 0.3389], ["C", "2i", 0.1745, 0.955, 0.8097], ["C", "2i", 0.1648, 0.7412, 0.6927], ["C", "2i", 0.1938, 0.5664, 0.1094], ["C", "2i", 0.2394, 0.2635, 0.5123], ["C", "2i", 0.2556, 0.8223, 0.7835], ["C", "2i", 0.2583, 0.0422, 0.4009], ["C", "2i", 0.3398, 0.6095, 0.2057], ["H", "2i", 0.0478, 0.8946, 0.2288], ["H", "2i", 0.0892, 0.4027, 0.0308], ["H", "2i", 0.3144, 0.5508, 0.3142], ["H", "2i", 0.3082, 0.3284, 0.5841], ["H", "2i", 0.3363, 0.7249, 0.2128], ["H", "2i", 0.4538, 0.1156, 0.5347], ["H", "2i", 0.4788, 0.5793, 0.1636], ["O", "2i", 0.0815, 0.6518, 0.0518], ["O", "2i", 0.1956, 0.4281, 0.092], ["O", "2i", 0.1902, 0.4962, 0.7389], ["O", "2i", 0.299, -0.0126, 0.0275], ["O", "2i", 0.2785, 0.174, 0.8652], ["O", "2i", 0.3424, 0.9299, 0.3817], ["O", "2i", 0.3648, 0.6061, 0.5601], ["N", "2i", 0.0823, 0.3068, 0.4584], ["N", "2i", 0.2593, 0.0458, 0.9081], ["N", "2i", 0.2463, 0.6033, 0.6608], ["N", "2i", 0.3273, 0.1395, 0.4866], ["Cl", "2i", 0.4612, 0.7617, 0.8529]], "relaxed_in": "r²SCAN+rVV10", "starting_structure": "a measured one from the Crystallography Open Database"}, "values": {"r²SCAN_gap_without_the_coupling_eV": 2.79, "r²SCAN_gap_with_the_coupling_eV": 2.79, "valence_top_at": "zone-boundary point k = (0.5, −0.5, 0)", "conduction_bottom_at": "near k = (0, 0.42, 0.17)", "valence_spin_splitting_meV": 0, "valence_spin_splitting_coefficient_α_eV_Å": 0, "conduction_spin_splitting_meV": 0, "conduction_spin_splitting_coefficient_α_eV_Å": 0}, "ground_state": {"method": "r²SCAN+rVV10", "program": "dft", "energy_above_hull_meV_per_atom": 430, "magnetic_order": "none"}, "notes_on_the_results": {"notes": ["Without the coupling, neither edge is a threefold level that lies clear of the other bands, so no split-off energy is given.", "The remaining notes are on the crystal's structure and ground state.", "The crystal's relaxation moved far from the starting structure.", "Its volume ends 8% smaller than in the measured structure from which it began. The calculation leaves out thermal and zero-point expansion."]}, "run_times": {"this_property": ["r²SCAN single point, 2 runs (58 atoms): 11 s (16 k-points) and 23 s (64 k-points) on 16 vCPUs (Intel Xeon).", "r²SCAN single point with band energies, 2 runs (58 atoms, 16 k-points): 42 s (bands at 94 k-points) and 48 s (bands at 37 k-points) on 16 vCPUs (Intel Xeon).", "r²SCAN+SOC single point with band energies (58 atoms, 16 k-points, with a search for the band edges over many further k-points): 45 s on 16 vCPUs (AMD EPYC).", "Together these used 45 vCPU-minutes."]}}